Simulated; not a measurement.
{"formula": "V2GeC", "space_group": "P6_3/mmc", "property": "the elastic constants, and the bulk, shear and Young's moduli", "method": {"name": "small strains, starting from the crystal as relaxed in vdW-DF2", "program": "VASP 6.6.1", "run_in": "vdW-DF2", "as_run": ["VASP strained the relaxed crystal, in vdW-DF2."], "in_general": "The cell is strained slightly along each independent direction, its atoms are relaxed, and the elastic constants are read from the stresses, in the ground state's own method and magnetic order. The moduli are Hill's means for a dense polycrystal at 0 K. They say how a perfect crystal gives at first, and nothing of when it yields or breaks. Our DFT code, VASP or ABINIT gives the forces and stresses, and our own scripts fit the constants to them. Outside our DFT code they also relax the atoms, and they correct VASP's stress for its cutoff."}, "notes": ["VASP strained the relaxed crystal, in vdW-DF2."], "values": {"bulk_modulus_in_GPa": 143, "shear_modulus_in_GPa": 77, "Young's_modulus_in_GPa": 196}, "structure": {"cell": {"a": 3.099, "c": 12.307}, "sites": [["V", "4f", "1/3", "2/3", 0.5863], ["Ge", "2c", "1/3", "2/3", 0.25], ["C", "2a", 0, 0, 0]], "relaxed_in": "vdW-DF2", "starting_structure": "a calculated one from the Materials Project"}, "notes_on_the_results": {"notes": ["Elastic constants in GPa (atoms relaxed under strains of about 2%, x along a and y in the plane of a and b): C₁₁ = 225, C₁₂ = 87.3, C₁₃ = 112, C₃₃ = 217, C₄₄ = 108.", "A polycrystal, by Hill's mean: bulk modulus 143 GPa, shear modulus 77.1 GPa, Young's modulus 196 GPa, Poisson's ratio 0.27."]}, "run_times": {"this_calculation": ["The learned potential PET-OMat, finite-difference Hessian to precondition DFT's relaxation, 4 runs (8 atoms): 8 to 9 s each on 4 vCPUs (Intel Xeon), summing to 34 s.", "VASP, vdW-DF2 relaxation in a fixed cell for the elastic constants, 4 runs (8 atoms, 2,904 k-points): from 8.0 min (3 steps) to 87 min (4 steps) on 16 vCPUs, summing to 2.8 h.", "Together these used 45 vCPU-hours."]}}